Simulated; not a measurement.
{"material": "Hf5NiSn3", "space_group": "P6_3/mcm (193)", "method": "Plane-wave PAW DFT in our DFT code, on a perfect, fully ordered crystal, which may really be disordered, or stable only at another pressure or temperature. The main method, r²SCAN, relaxed it at 0 K within its space group, and searched its primitive cell for a lower electronic or magnetic state. Its Fermi surface is in r²SCAN, PBEsol, LAK (the meta-GGA of Lebeda, Aschebrock and Kümmel), HSE06 and r²SCAN with spin–orbit coupling, all from that structure and any moments, with no further search. Spin–orbit coupling is left out unless it's named. The interpolated bands were cut into sheets at a row of energies, for a thermal mean at 295 K, and Chambers's formula was summed over the electrons' semiclassical orbits on them, without magnetic breakdown. Except in any section on phonons, the scattering isn't calculated. Every state is assumed to have either the same mean free path λ or the same relaxation time, whose size then cancels from the weak-field Hall coefficient. In r²SCAN, PBEsol, LAK, HSE06 and r²SCAN with spin–orbit coupling the sheets are the program's coarser ones, since the run with the usual ones failed. The Hall tensors for assumed scattering in r²SCAN, PBEsol, LAK, HSE06 and r²SCAN with spin–orbit coupling, at 295 K, and any bands' parts of them, come instead from further runs, in which our own code summed the weak-field limit of Chambers's formula over the sheets' triangles, with no orbits. Those sheets were cut at the usual accuracy. In r²SCAN, PBEsol and LAK that sum took a denser row of energies, since its terms change sharply with energy.", "definitions": "The Hall tensor R is that of E = (R B) × J, and is negative for electrons. Its mean is a third of its trace. The Hall density is 1/|eR|, from that mean, and counts the carriers only for a single round pocket. ρλ is the resistivity times an equal path, and its mean is that of the mean conductivity. The Hall mobility is the size of the mean R over the mean resistivity, so in an anisotropic metal it mixes directions. It's left out where the anisotropy is extreme, or puts it above the mobility for every choice of axes. The ballistic conductance is per area of the named plane. x lies along a, y in the plane of a and b, and z at right angles to both.", "tests": "Our tests, as shares of a Hall tensor's largest component (or of 0.5e-10 m³/C, if that is more), for assumed scattering: in the main method, finer meshes and sheets moved about 4,000 metals' tensors at 0 K by a median 0.3%, about one in 100 by over 10%, and the worst by 56%. Our own sum over the triangles stands in for the orbits where the usual sheets failed, where ρλ differs over tenfold between directions, or where the tensors at 0 and 295 K lie very far apart. In PBEsol, VASP with BoltzTraP2 repeated 131 cells of up to 8 atoms within a median 2.5% for equal paths and 5% for equal times, though a tenth were over about 20% off, and the worst 73%. The finer settings moved the mean transverse magnetoresistance at 100 T nm by a median 0.3% of itself and up to 20%, where it's over 0.001%. HSE06's k-mesh is twice as coarse as the others', and neither it nor the phonons' meshes were tested.", "lab_check": "Our Hall coefficients missed their lab check, which was fixed beforehand for equal paths. In 15 nonmagnetic compounds at room temperature, two of them silicides and none an aluminide, the main method's differed from the measured ones by a median 59%, with one sign wrong, and 5 of 14 elements' signs were wrong too. For equal times the compounds' differed by 57%, with no sign wrong. With the phonons' own scattering they differed by 39%, with no sign wrong, in the 14 that gave a value. Most of the measurements are of films or were read off figures, and three doubtful ones were left out. Other studies of three of our worst misses, which we looked for only afterwards, differ from those used by up to tenfold and lie nearer to ours, so these figures may overstate our errors up to twofold.", "doubts": ["Some of these results are doubtful; see the notes after them."], "with_the_phonons'_scattering": "Its phonons weren't calculated, so its stability is unchecked too.", "Hall_coefficient_at_295_K_for_assumed_scattering_1e-10_m3_C": {"r²SCAN": {"equal_mean_free_paths": {"field along a": -1.02, "field along c": 0.001, "mean": -0.679}, "equal_relaxation_times": {"field along a": -1.67, "field along c": -6.06, "mean": -3.13}}, "PBEsol": {"equal_mean_free_paths": {"field along a": -0.972, "field along c": 0.485, "mean": -0.486}, "equal_relaxation_times": {"field along a": -1.7, "field along c": -6.36, "mean": -3.25}}, "LAK": {"equal_mean_free_paths": {"field along a": -1.08, "field along c": -0.043, "mean": -0.735}, "equal_relaxation_times": {"field along a": -1.86, "field along c": -4.48, "mean": -2.73}}, "HSE06": {"equal_mean_free_paths": {"field along a": -0.405, "field along c": -1.99, "mean": -0.933}, "equal_relaxation_times": {"field along a": -1.9, "field along c": -2.3, "mean": -2.03}}, "r²SCAN with spin–orbit coupling": {"equal_mean_free_paths": {"field along a": -1.48, "field along c": -3.35, "mean": -2.1}, "equal_relaxation_times": {"field along a": -2.33, "field along c": -10.8, "mean": -5.16}}}, "its_mean_for_equal_paths": {"sign": "All 5 methods with a value have it negative, though they share that assumption.", "range_across_methods_1e-10_m3_C": 1.61, "as_percent_of_their_mean_size": 160.0}, "from_that_mean": {"r²SCAN": {"sign": "as of electrons", "Hall_density_1e22_per_cm3": 9.19, "Hall_density_per_atom": 1.86, "Hall_mobility_for_each_nm_of_path_cm2_V_s": 0.403}, "PBEsol": {"sign": "as of electrons", "Hall_density_1e22_per_cm3": 12.8, "Hall_density_per_atom": 2.6, "Hall_mobility_for_each_nm_of_path_cm2_V_s": 0.29}, "LAK": {"sign": "as of electrons", "Hall_density_1e22_per_cm3": 8.49, "Hall_density_per_atom": 1.72, "Hall_mobility_for_each_nm_of_path_cm2_V_s": 0.437}, "HSE06": {"sign": "as of electrons", "Hall_density_1e22_per_cm3": 6.69, "Hall_density_per_atom": 1.36, "Hall_mobility_for_each_nm_of_path_cm2_V_s": 0.513}, "r²SCAN with spin–orbit coupling": {"sign": "as of electrons", "Hall_density_1e22_per_cm3": 2.97, "Hall_density_per_atom": 0.603, "Hall_mobility_for_each_nm_of_path_cm2_V_s": 1.13}}, "by_band_in_r²SCAN_for_equal_paths": {"about": "The bands near the Fermi level, upwards in energy, but for those with next to no part. Two that a screw axis sticks together on a face of the zone count as one.", "bands": [{"percent_of_the_conductivity": 0.0, "part_of_the_mean_Hall_coefficient_1e-10_m3_C": 0.005}, {"percent_of_the_conductivity": 7.9, "part_of_the_mean_Hall_coefficient_1e-10_m3_C": 2.06}, {"percent_of_the_conductivity": 39.3, "part_of_the_mean_Hall_coefficient_1e-10_m3_C": -0.67}, {"percent_of_the_conductivity": 39.2, "part_of_the_mean_Hall_coefficient_1e-10_m3_C": 0.248}, {"percent_of_the_conductivity": 13.6, "part_of_the_mean_Hall_coefficient_1e-10_m3_C": -2.32}]}, "magnetoresistance": {"about": "The rise of the resistivity in a field, in % and to no finer than 0.001, for equal paths. It depends only on the field times the path. A mean is over fields and currents along x, y and z. These values have no lab check.", "transverse_mean": {"r²SCAN": {"100 T nm": 4.6, "1000 T nm": 99.0}, "PBEsol": {"100 T nm": 4.8, "1000 T nm": 100.0}, "LAK": {"100 T nm": 4.5, "1000 T nm": 98.0}, "HSE06": {"100 T nm": 3.8, "1000 T nm": 87.0}, "r²SCAN with spin–orbit coupling": {"100 T nm": 4.0, "1000 T nm": 94.0}}, "longitudinal_mean": {"r²SCAN": {"100 T nm": 2.7, "1000 T nm": 40.0}, "PBEsol": {"100 T nm": 2.9, "1000 T nm": 41.0}, "LAK": {"100 T nm": 2.6, "1000 T nm": 38.0}, "HSE06": {"100 T nm": 1.9, "1000 T nm": 33.0}, "r²SCAN with spin–orbit coupling": {"100 T nm": 2.2, "1000 T nm": 36.0}}, "in_r²SCAN_at_100_T_nm": {"field along x": {"current along x": 3.7, "current along y": 7.9, "current along z": 1.9}, "field along y": {"current along x": 7.9, "current along y": 3.6, "current along z": 1.9}, "field along z": {"current along x": 3.9, "current along y": 4.0, "current along z": 0.77}}}, "Fermi_surface": {"r²SCAN": {"rho_lambda_1e-16_ohm_m2": {"along a": 26.8, "along c": 9.67, "mean": 16.9}, "mean_speed_1e5_m_s": 3.29, "ballistic_conductance_1e15_S_m2": {"(0001)": 0.636, "(10-10)": 0.325, "(11-20)": 0.327, "(10-11)": 0.536}}, "PBEsol": {"rho_lambda_1e-16_ohm_m2": {"along a": 28.1, "along c": 9.29, "mean": 16.8}, "mean_speed_1e5_m_s": 3.11, "ballistic_conductance_1e15_S_m2": {"(0001)": 0.654, "(10-10)": 0.316, "(11-20)": 0.32, "(10-11)": 0.547}}, "LAK": {"rho_lambda_1e-16_ohm_m2": {"along a": 25.5, "along c": 10.0, "mean": 16.8}, "mean_speed_1e5_m_s": 3.39, "ballistic_conductance_1e15_S_m2": {"(0001)": 0.622, "(10-10)": 0.336, "(11-20)": 0.339, "(10-11)": 0.528}}, "HSE06": {"rho_lambda_1e-16_ohm_m2": {"along a": 25.6, "along c": 11.5, "mean": 18.2}, "mean_speed_1e5_m_s": 4.02, "ballistic_conductance_1e15_S_m2": {"(0001)": 0.555, "(10-10)": 0.323, "(11-20)": 0.324, "(10-11)": 0.475}}, "r²SCAN with spin–orbit coupling": {"rho_lambda_1e-16_ohm_m2": {"along a": 32.3, "along c": 10.0, "mean": 18.5}, "mean_speed_1e5_m_s": 3.0, "ballistic_conductance_1e15_S_m2": {"(0001)": 0.602, "(10-10)": 0.278, "(11-20)": 0.283, "(10-11)": 0.5}}}, "at_0_K": {"Hall_coefficient_1e-10_m3_C": {"r²SCAN": {"equal_mean_free_paths": {"field along a": -2.81, "field along c": 0.815, "mean": -1.6}, "equal_relaxation_times": {"field along a": -2.4, "field along c": -7.92, "mean": -4.24}}}, "largest_change_of_a_component_with_finer_meshes_and_sheets_in_r²SCAN": {"equal_mean_free_paths": {"1e-10_m3_C": 0.034, "percent_of_the_largest_component": 1.2}, "equal_relaxation_times": {"1e-10_m3_C": 0.027, "percent_of_the_largest_component": 0.3}}}, "copper_calculated_likewise": {"Hall_coefficient_at_295_K_1e-10_m3_C": {"with_the_phonons'_scattering": {"r²SCAN": -0.399, "PBEsol": -0.389, "RPBE": -0.477}, "equal_mean_free_paths": {"r²SCAN": -0.357, "PBEsol": -0.358, "LAK": -0.35, "HSE06": -0.375}, "equal_relaxation_times": {"r²SCAN": -0.452, "PBEsol": -0.453, "LAK": -0.444, "HSE06": -0.472}}, "transverse_magnetoresistance_at_100_T_nm_percent": {"r²SCAN": 0.027, "PBEsol": 0.027, "LAK": 0.027, "HSE06": 0.028}}, "structure_in_r²SCAN": {"conventional_cell": {"lengths_A": [8.5414, 8.5414, 5.7814], "angles_deg": [90.0, 90.0, 120.0]}, "primitive_vectors_A": [[8.5414, 0.0, 0.0], [-4.2707, 7.3971, 0.0], [0.0, 0.0, 5.7814]], "fractional_sites": [["Hf", 0.3333, 0.6667, 0.0], ["Hf", 0.6667, 0.3333, 0.5], ["Hf", 0.6667, 0.3333, 0.0], ["Hf", 0.3333, 0.6667, 0.5], ["Hf", 0.2517, 0.0, 0.25], ["Hf", 0.0, 0.2517, 0.25], ["Hf", 0.7483, 0.7483, 0.25], ["Hf", 0.7483, 0.0, 0.75], ["Hf", 0.0, 0.7483, 0.75], ["Hf", 0.2517, 0.2517, 0.75], ["Ni", 0.0, 0.0, 0.0], ["Ni", 0.0, 0.0, 0.5], ["Sn", 0.6067, 0.0, 0.25], ["Sn", 0.0, 0.6067, 0.25], ["Sn", 0.3933, 0.3933, 0.25], ["Sn", 0.3933, 0.0, 0.75], ["Sn", 0.0, 0.3933, 0.75], ["Sn", 0.6067, 0.6067, 0.75]]}, "notes_on_the_results": {"doubts": ["In HSE06 the program warned of a possible lower state, with a gap or unpaired spins, though true metals can get that warning too. None was searched for.", "In r²SCAN its bands' parts of the mean Hall coefficient for equal paths nearly cancel, so unequal scattering could change even its sign.", "In r²SCAN its ρλ differs 2.8-fold between directions, so a polycrystal's Hall coefficient can lie far from this mean.", "In HSE06 the Hall tensor's terms change sharply with energy, which our row of energies may not resolve, so at 295 K it may be 10% off or more."]}, "run_times": ["r²SCAN relaxation of the crystal, with a search for lower electronic states, in our DFT code (18 atoms): 685 s on 32 vCPUs (Intel Xeon).", "r²SCAN Fermi sheets at 295 K, with their orbits in a magnetic field, in our DFT code, in which at least one calculation stopped for want of memory: 810 s on 16 vCPUs (Intel Xeon).", "r²SCAN Fermi sheets at 295 K, with their orbits in a magnetic field, in our DFT code (18 atoms): 503 s on 16 vCPUs (AMD EPYC 9755).", "r²SCAN Fermi sheets at 0 K, with their orbits in a magnetic field, in our DFT code, 2 runs (18 atoms): 146 to 411 s each on 16 vCPUs (AMD EPYC 9755, Intel Xeon).", "PBEsol Fermi sheets at 295 K, with their orbits in a magnetic field, in our DFT code, in which at least one calculation stopped for want of memory: 212 s on 16 vCPUs (AMD EPYC).", "PBEsol Fermi sheets at 295 K, with their orbits in a magnetic field, in our DFT code (18 atoms): 495 s on 16 vCPUs (Intel Xeon).", "LAK Fermi sheets at 295 K, with their orbits in a magnetic field, in our DFT code, in which at least one calculation stopped for want of memory: 618 s on 16 vCPUs (AMD EPYC 9755).", "LAK Fermi sheets at 295 K, with their orbits in a magnetic field, in our DFT code (18 atoms): 484 s on 16 vCPUs (Intel Xeon).", "HSE06 Fermi sheets at 295 K, with their orbits in a magnetic field, in our DFT code, in which at least one calculation stopped for want of memory: 335 s on 16 vCPUs (Intel Xeon).", "HSE06 Fermi sheets at 295 K, with their orbits in a magnetic field, in our DFT code (18 atoms): 371 s on 16 vCPUs (Intel Xeon).", "r²SCAN with spin–orbit coupling Fermi sheets at 295 K, with their orbits in a magnetic field, in our DFT code, in which at least one calculation stopped for want of memory: 2,592 s on 16 vCPUs (Intel Xeon).", "r²SCAN with spin–orbit coupling Fermi sheets at 295 K, with their orbits in a magnetic field, in our DFT code (18 atoms): 224 s on 16 vCPUs (AMD EPYC 9R45).", "r²SCAN Fermi sheets at 295 K, for the sum over their triangles, in our DFT code, in which at least one calculation stopped for want of memory, 2 runs: 272 to 700 s each on 16 vCPUs (AMD EPYC, Intel Xeon).", "r²SCAN Fermi sheets at 295 K, for the sum over their triangles, in our DFT code, 2 runs (18 atoms): 751 to 2,028 s each on 32 vCPUs (AMD EPYC).", "PBEsol Fermi sheets at 295 K, for the sum over their triangles, in our DFT code, in which at least one calculation stopped for want of memory, 2 runs: 431 to 496 s each on 16 vCPUs (Intel Xeon).", "PBEsol Fermi sheets at 295 K, for the sum over their triangles, in our DFT code, 2 runs (18 atoms): 1,579 to 2,172 s each on 32 vCPUs (Intel Xeon).", "LAK Fermi sheets at 295 K, for the sum over their triangles, in our DFT code, in which at least one calculation stopped for want of memory, 2 runs: 200 to 585 s each on 16 vCPUs (AMD EPYC, Intel Xeon).", "LAK Fermi sheets at 295 K, for the sum over their triangles, in our DFT code, 2 runs (18 atoms): 1,572 to 1,591 s each on 32 vCPUs (AMD EPYC, Intel Xeon).", "HSE06 Fermi sheets at 295 K, for the sum over their triangles, in our DFT code (18 atoms): 1,671 s on 16 vCPUs (AMD EPYC).", "r²SCAN with spin–orbit coupling Fermi sheets at 295 K, for the sum over their triangles, in our DFT code, in which at least one calculation stopped for want of memory: 1,843 s on 16 vCPUs (Intel Xeon).", "r²SCAN with spin–orbit coupling Fermi sheets at 295 K, for the sum over their triangles, in our DFT code, in which at least one calculation stopped for want of memory: 469 s on 32 vCPUs (AMD EPYC).", "r²SCAN with spin–orbit coupling Fermi sheets at 295 K, for the sum over their triangles, in our DFT code (18 atoms): 5,241 s on 32 vCPUs (Intel Xeon)."]}